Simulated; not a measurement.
{"formula": "Pa4NpO10", "space_group": "R-3m", "property": "orbital make-up of the electronic states", "method": {"name": "r²SCAN, with Löwdin's projections of the states", "program": "our DFT code", "known_error": "In our tests on 61 crystals, our DFT code and VASP agreed within 0.05 eV on a centre and 1 point on a share nine times in ten, but another choice of orbitals often changes a share by 10 to 60% of itself, and typically moves a centre by 0.1 eV, or by 0.3 for an early metal's d and 0.7 for a metal's p."}, "notes": ["Our DFT code projects the states on free atoms' orbitals, made orthogonal by Löwdin's method, and our own script averages over energy, so counts and shares are approximate.", "A shell's centre is the mean energy of the middle 80% of its filled states, over all its element's atoms, and its marks are the means around their 10% and 90% points. Its count includes its share of the bonds, so a formally empty shell has one too.", "What a shell has below the lowest energy that is counted, as in the 2s bands of N, O and F, is left out, so its count can be short.", "Energies are from the Fermi level, and states are counted down to −12 eV. A shell may have gaps between its marks, so its centre is a mean and needn't be a level. Weight in a distant band can pull a mark far out, and the centre too.", "In reality the 5f states of Pa and Np are much changed by spin–orbit coupling and by correlation, which are left out, so their figures are only a rough guide.", "Densities of states are of both spins, and are converged to about 5%, except beside narrow peaks and in dips. Those at the Fermi level are averaged over about 0.1 eV, so beside a steep edge they take in its tail.", "The rest of the states lies in shells that aren't named, such as most elements' outer s, or in no orbital, as between the atoms. Most metals' empty p shells aren't projected on, so their neighbours' counts and shares take in part of that weight.", "The d shells of Pa and Np are wide enough to take in part of the neighbours' states, so their weight in the filled states and at the Fermi level can be too high.", "The remaining notes are on the crystal's structure and ground state.", "Few compounds of Pa have been made, so a missing competing phase is likelier than usual.", "A partly filled 5f shell has several states in r²SCAN, and a calculation can end in one that is up to 0.1 eV per atom above the lowest, with another gap and another ranking of the magnetic orders.", "The ground state's moments on protactinium and neptunium are the spins alone, without the orbital moments that spin–orbit coupling brings. The real moments on protactinium and neptunium, and their order, may be quite different, or they may vanish.", "r²SCAN can give a metal moments that are too large, or that the real one lacks, and can choose the wrong order."], "caution": "The crystal's structure or ground state is in some doubt; see the notes after the results.", "values": {"filled_shells": {"Pa 6d": {"electrons_per_atom": 1.4, "centre_eV": -6.99, "lower_mark_eV": -8.0, "upper_mark_eV": -5.0}, "Pa 5f": {"electrons_per_atom": 1.7, "centre_eV": -3.35, "lower_mark_eV": -6.7, "upper_mark_eV": -0.2}, "Np 6d": {"electrons_per_atom": 1.2, "centre_eV": -6.14, "lower_mark_eV": -7.3, "upper_mark_eV": -4.5}, "Np 5f": {"electrons_per_atom": 4.1, "centre_eV": -0.76, "lower_mark_eV": -3.5, "upper_mark_eV": -0.4}, "O 2p": {"electrons_per_atom": 4.6, "centre_eV": -5.96, "lower_mark_eV": -7.6, "upper_mark_eV": -4.6}}, "states_at_the_fermi_level_per_eV_per_atom": 0.36, "mean_states_per_eV_per_atom_in_ranges_from_the_fermi_level": {"−1.5 to 0 eV": 0.31, "−0.3 to 0 eV": 0.35, "0 to 0.3 eV": 0.97, "0 to 1.5 eV": 1.89}, "shares_at_the_fermi_level_percent": {"Pa 5f": 87, "Np 5f": 5, "Pa 6d": 3, "O 2p": 3, "the rest": 1}, "states_at_the_fermi_level_per_eV_per_atom_of_its_element": {"Pa 6d": 0.045, "Pa 5f": 1.19, "Np 6d": 0.026, "Np 5f": 0.26, "O 2p": 0.017}}, "structure": {"cell": {"a": 3.881, "c": 47.195}, "sites": [["Pa", "6c", 0, 0, 0.2001], ["Pa", "6c", 0, 0, 0.3996], ["Np", "3a", 0, 0, 0], ["O", "6c", 0, 0, 0.0529], ["O", "6c", 0, 0, 0.1501], ["O", "6c", 0, 0, 0.2491], ["O", "6c", 0, 0, 0.353], ["O", "6c", 0, 0, 0.4505]], "relaxed_in": "r²SCAN", "starting_structure": "a calculated one from the Alexandria database"}, "ground_state": {"method": "r²SCAN", "program": "our DFT code", "energy_above_hull_meV_per_atom": 14, "magnetic_order": "ferromagnetic", "kind_of_order_is_decided_in_this_method": false}, "notes_on_the_results": {"notes": ["Within 1.5 eV of the Fermi level the density of states, per eV and atom and averaged over about 0.1 eV, is highest (2.84) at +1.15 eV. Unaveraged, it is under 0.002, as in a gap or a very light band, from about −4.13 to −0.93 eV.", "The remaining notes are on the crystal's structure and ground state.", "The crystal lies 14 meV per atom above another structure of this formula, one built by analogy in space group C2/m.", "A distortion to a lower symmetry strains the crystal by up to 0.2%, which is averaged out in the structure that is given.", "r²SCAN puts the filled 5f levels of protactinium and neptunium too high and the empty ones too low, which can close a gap, and then makes its magnetic order unreliable. Such salts are usually insulators, so the real crystal may well have a gap."]}, "run_times": {"this_property": ["Our DFT code, r²SCAN single point with density of states (30 atoms, 162 k-points, 850-point k-mesh for the density of states, spin-polarised): 33 min on 32 vCPUs (Intel Xeon)."]}}